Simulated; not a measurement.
{"formula": "Au6Ga2Sb", "space_group": "C2/m", "property": "electric field gradients and quadrupole couplings", "method": {"name": "r²SCAN", "program": "dft", "known_error": "These runs use's own PAW data, which differ from the ground state's."}, "notes": ["The gradients are for atoms at rest. Vzz is the tensor's principal value of largest size. A coupling is the size of eQVzz/h, for the isotope's tabulated quadrupole moment Q (Stone, IAEA, INDC(NDS)-0833, 2021). A site's number counts its element's sites in the structure's order.", "Spin–orbit coupling is left out, which can move the gradients at and beside Au and Sb. In our tests it moved some heavy elements' by next to nothing, and Bi's in Bi₂Se₃ by over half."], "caution": "Some of these results are doubtful; see the notes after them.", "structure": {"cell": {"a": 11.262, "b": 3.499, "c": 9.581, "beta": 112.48}, "sites": [["Au", "4i", 0.0701, 0, 0.6575], ["Au", "4i", 0.2057, 0, 0.2892], ["Au", "4i", 0.3453, 0, 0.0944], ["Ga", "4i", 0.381, 0, 0.5642], ["Sb", "2a", 0, 0, 0]], "relaxed_in": "r²SCAN", "starting_structure": "a calculated one from the Alexandria database"}, "values": {"sites": {"Au1": {"Vzz_1e21_V_per_m2": -14.5, "asymmetry": 0.49, "Vzz_axis": "at 57° to its shortest bond (to Ga)", "isotope": "197Au", "quadrupole_coupling_size_MHz": 192, "highest_NQR_line_MHz": 99.5}, "Au2": {"Vzz_1e21_V_per_m2": 11.7, "asymmetry": 0.7, "Vzz_axis": "along b", "isotope": "197Au", "quadrupole_coupling_size_MHz": 155, "highest_NQR_line_MHz": 83.6}, "Au3": {"Vzz_1e21_V_per_m2": -6.1, "asymmetry": 0.07, "Vzz_axis": "at 42° to its shortest bond (to Au)", "isotope": "197Au", "quadrupole_coupling_size_MHz": 80.7, "highest_NQR_line_MHz": 40.4}, "Ga": {"Vzz_1e21_V_per_m2": -1.6, "asymmetry": 0.67, "isotope": "69Ga", "quadrupole_coupling_size_MHz": 6.61, "highest_NQR_line_MHz": 3.55}, "Sb": {"Vzz_1e21_V_per_m2": -17.8, "asymmetry": 0.04, "isotope": "121Sb", "quadrupole_coupling_size_MHz": 234, "highest_NQR_line_MHz": 70.3}}}, "ground_state": {"method": "r²SCAN", "program": "dft", "energy_above_hull_meV_per_atom": 78, "magnetic_order": "none"}, "notes_on_the_results": {"notes": ["By Löwdin's projections in the DFT code, Au1's d orbitals hold 9.67 electrons, and dxy + dx²−y² − (dxz + dyz)/2 − dz² is 0.00, with z along the axis of Vzz; Au2's d orbitals hold 9.65 electrons, and dxy + dx²−y² − (dxz + dyz)/2 − dz² is −0.05, with z along the axis of Vzz; Au3's d orbitals hold 9.72 electrons, and dxy + dx²−y² − (dxz + dyz)/2 − dz² is −0.01, with z along the axis of Vzz. These counts move charge from anions to cations, so they compare only between sites with like neighbours, and to about 0.03 electron. A positive imbalance makes Vzz more positive, but uneven p orbitals, which aren't counted, often outweigh it.", "The gradient at Au1, Au2 and Au3 is less sure than the known error says. Those of linear gold(I) were 11 to 38% too small, and those of square-planar gold(III) up to 1.9 mm/s off, most of all where the measured one is near zero.", "At Ga and Sb, a coarser mesh of k-points may change the gradient by up to a quarter, or by 0.04 × 10²¹ V/m² where it is small."]}, "run_times": {"this_property": ["r²SCAN single point with electric field gradients (9 atoms, 2,304 k-points): 76 s on 16 vCPUs (Intel Xeon).", "r²SCAN single point with electric field gradients on a coarser k-mesh as a check (9 atoms, 1,200 k-points): 2.0 min on 4 vCPUs (Intel Xeon).", "r²SCAN single point (9 atoms, 540 k-points): 18 s on 16 vCPUs (AMD EPYC).", "Together these used 33 vCPU-minutes."]}}